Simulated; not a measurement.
{"molecule": "MoCp(OMe)2", "what": "The cross section and rate for the ionisation of (cyclopentadienyl)dimethoxomolybdenum by electrons, with its polarisability, in the gas", "formula": "C7H11MoO2", "ligands": {"Cp": "cyclopentadienyl", "OMe": "methoxo"}, "about": "Each species is calculated as one molecule in vacuum, in its lowest form found. Molecules are chosen to fill series, and some have never been made.", "series": ["The ions of MCp(OMe)2, in the gas", "The ions of MoCpX2, in the gas", "The ions of MoCpₙ(OMe)2, in the gas", "The ions of MoCp₃₋ₙ(OMe)ₙ, in the gas", "The ions of MoCp(OMe)ₙ, in the gas"], "method": {"structure": "The lowest form found of the neutral, a doublet, from starts that the learned potential OrbMol-v2 proposed. It was relaxed in ωB97X-D3(BJ), in PySCF.", "cross_section": "The binary-encounter-Bethe (BEB) model of Kim and Rudd (Phys. Rev. A 50, 3954), a formula with no fitted constant, on the binding and kinetic energies of Hartree–Fock orbitals from PySCF 2.15.1. Those are in def2-TZVP. The level with the largest share (78%) of the orbital that ωB97X-D3(BJ)'s ion lacks is moved to ωB97M-V's vertical ionisation energy, as is any that lies above that, and the others keep Hartree–Fock's energies, which are often too deep. The rates depend strongly on those levels, so they're rougher than the peak. It's the total over all the ions that a collision gives, but leaves out excitation followed by autoionisation. Orbitals of like energies are listed together. Atoms beyond Ne have that basis uncontracted, and SBKJC core potentials, after Huo and Kim (Chem. Phys. Lett. 319, 576). Ionisation from those cores is left out.", "on_G₀W₀'s_levels": "The same sum, on ωB97X-D3(BJ)'s orbitals in that basis, with their binding energies from PySCF's G₀W₀ (density-fitted, by analytic continuation), and with no level moved. Each estimates a band of the photoelectron spectrum, without spin–orbit coupling, though beyond about 20 eV a real band often breaks up into satellites. Levels that DFT puts deeper than 40 eV only keep DFT's energies, and are marked so. A level's make-up is Löwdin's, in the free atoms' orbitals. Each spin has levels of its own, which only roughly stand for the ion's multiplets.", "dipole_and_polarisability": "ωB97M-V without its VV10 term, in PySCF, with all electrons in x2c-TZVPPall and diffuse functions. The polarisability is the electronic part alone, from the dipole in small static fields."}, "checks_against_measurements": ["On 1 measured peak cross section of a transition metal's compound, BEB on Hartree–Fock's levels is off by 0.30 Å² (2.0%), but that is too few to judge. BEB on G₀W₀'s levels is off by 9.7%.", "The rates, and the cross sections away from the peak, aren't checked.", "On 23 measured first photoelectron bands of transition metals' compounds (mostly closed shells), G₀W₀ is off by a mean of 0.25 eV (2.6%) and at most 0.7 eV, which passes the limit of 5% that was set beforehand. Their deeper levels aren't checked.", "On 16 measured polarisabilities (of hydrides, halides, three metallocenes and OsO4), ωB97M-V is off by a mean of 0.31 Å³ (3.6%), which passes the limit of 6% that was set beforehand, as do its trends. It had no case like this one, so this counts as unchecked."], "doubts": ["Some of these results are doubtful; see the notes after them."], "vertical_ionisation_energy_eV": {"ωB97M-V": 6.17, "PBE0-D3(BJ)": 6.04, "r²SCAN-D4": 5.91, "B2GP-PLYP-D3(BJ)": 5.98}, "Hartree–Fock_orbitals_[binding_eV,kinetic_eV,electrons]": [[7.9, 46.3, 1], [8.5, 60.8, 1, "moved to the ionisation energy"], [8.7, 54.5, 1], [9.9, 34.3, 3], [10.2, 32.8, 1], [11.2, 54.3, 2], [11.5, 50.0, 2], [12.1, 48.6, 2], [12.6, 45.6, 2], [14.8, 34.2, 4], [14.9, 36.4, 2], [15.6, 35.9, 3], [15.8, 33.9, 1], [16.1, 40.0, 4], [16.3, 33.9, 3], [16.7, 43.1, 2], [16.8, 40.5, 3], [19.9, 26.2, 2], [20.7, 35.8, 4], [24.2, 43.3, 4], [26.8, 41.3, 4], [32.4, 39.6, 2], [35.0, 70.9, 4], [49.7, 49.8, 3], [51.6, 49.7, 3], [81.9, 32.9, 2], [306.3, 435.9, 14], [558.2, 794.4, 4]], "BEB_cross_section_Å²": {"8 eV": 0.247, "10 eV": 0.767, "12 eV": 1.87, "15 eV": 4.02, "20 eV": 8.69, "30 eV": 16.0, "50 eV": 22.5, "70 eV": 24.1, "100 eV": 23.8, "200 eV": 19.3, "500 eV": 11.6, "1000 eV": 7.05}, "its_peak": {"eV": 78, "Å²": 24.2}, "BEB_rate_coefficient_for_Maxwellian_electrons_m³_per_s": {"kT = 2 eV": {"value": 1.2e-15, "with_the_methods'_highest_and_lowest_ionisation_energies": [1.2e-15, 1.3e-15]}, "kT = 3 eV": {"value": 6.6e-15, "with_the_methods'_highest_and_lowest_ionisation_energies": [6.6e-15, 7e-15]}, "kT = 5 eV": {"value": 3.5e-14, "with_the_methods'_highest_and_lowest_ionisation_energies": [3.5e-14, 3.6e-14]}, "kT = 10 eV": {"value": 1.7e-13, "with_the_methods'_highest_and_lowest_ionisation_energies": [1.7e-13, 1.7e-13]}}, "on_G₀W₀'s_levels": {"G₀W₀_levels_[binding_eV,kinetic_eV,electrons,make-up]": [[6.1, 45.6, 1, "79% Mo 4d"], [6.2, 60.1, 1, "62% Mo 4d, 24% O 2p"], [6.5, 47.4, 1, "80% Mo 4d"], [9.5, 41.5, 3, "62% C 2p, 23% O 2p"], [9.7, 42.9, 1, "56% C 2p, 28% O 2p"], [9.9, 50.6, 2, "54% O 2p, 29% C 2p"], [10.4, 49.3, 2, "50% O 2p, 20% C 2p"], [10.6, 49.0, 1, "48% O 2p, 22% C 2p"], [11.0, 48.9, 2, "47% O 2p"], [11.2, 48.2, 1, "47% O 2p"], [13.3, 33.3, 2, "80% C 2p"], [13.4, 37.1, 4, "77% C 2p"], [14.1, 36.1, 3, "68% C 2p, 25% H 1s"], [14.2, 34.4, 1, "69% C 2p, 26% H 1s"], [14.9, 37.4, 4, "44% C 2p, 29% O 2p"], [15.1, 33.8, 4, "47% C 2p, 24% O 2p"], [15.3, 45.8, 4, "40% O 2p, 33% C 2p"], [17.8, 26.6, 2, "54% C 2p, 29% H 1s"], [18.3, 36.6, 4, "48% C 2p, 25% C 2s"], [21.6, 45.5, 4, "36% C 2s, 32% H 1s"], [22.9, 42.2, 4, "54% C 2s, 29% C 2p"], [27.2, 40.2, 2, "61% C 2s, 24% C 2p"], [29.7, 71.3, 4, "64% O 2s"], [43.8, 50.4, 1, "99% Mo 4p", "DFT's"], [45.1, 49.7, 4, "96% Mo 4p", "DFT's"], [45.9, 49.6, 1, "96% Mo 4p", "DFT's"], [72.1, 33.1, 2, "96% Mo 4s", "DFT's"], [280.3, 435.5, 14, "99% C 1s", "DFT's"], [522.4, 793.8, 4, "100% O 1s", "DFT's"]], "BEB_cross_section_Å²": {"8 eV": 0.76, "10 eV": 1.7, "12 eV": 3.41, "15 eV": 6.34, "20 eV": 12.3, "30 eV": 20.7, "50 eV": 27.5, "70 eV": 28.9, "100 eV": 28.2, "200 eV": 22.5, "500 eV": 13.3, "1000 eV": 8.06}, "its_peak": {"eV": 74, "Å²": 29.0}, "BEB_rate_coefficient_for_Maxwellian_electrons_m³_per_s": {"kT = 2 eV": 2.3e-15, "kT = 3 eV": 1.1e-14, "kT = 5 eV": 5.2e-14, "kT = 10 eV": 2.2e-13}, "agreement": "Its first level, at 6.11 eV, is 1% below ωB97M-V's vertical ionisation energy without its spin–orbit shift. Its peak is 20% above that on Hartree–Fock's levels, and its rate at kT = 3 eV is 70% above theirs."}, "in_ωB97M-V": {"dipole_moment_D": 1.9, "mean_polarisability_Å³": 19.2}, "atoms_in_ωB97X-D3(BJ)_Å": "Mo 0.000 0.000 0.000; C 0.132 -2.124 -0.787; C 1.444 -1.550 -0.799; C 1.468 -0.457 -1.708; C 0.163 -0.330 -2.273; C -0.635 -1.372 -1.726; H -0.184 -3.015 -0.247; H 2.278 -1.882 -0.180; H 2.318 0.189 -1.923; H -0.149 0.406 -3.013; H -1.698 -1.516 -1.925; C -3.034 -0.257 0.500; O -1.800 0.395 0.393; H -2.908 -1.334 0.713; H -3.621 0.189 1.322; H -3.617 -0.148 -0.433; C 2.441 0.532 1.856; O 1.175 0.702 1.287; H 2.598 -0.512 2.183; H 3.237 0.798 1.136; H 2.544 1.187 2.739", "notes_on_the_results": {"doubts": ["In ωB97M-V, MoCp(OMe)2⁺ at the neutral's structure is a mixture of spins (⟨S²⟩ is 0.44, against 0.00 for a pure singlet), and no energy is corrected for that."]}, "run_times": ["ωB97X-D3(BJ) relaxations of a neutral species, with its vibrations, and its single points in four functionals and with spin–orbit coupling, and its ions at that structure, its Hartree–Fock orbitals and its dipole in small fields, in PySCF (21 atoms): 2,191 s on 16 vCPUs (AMD EPYC).", "ωB97X-D3(BJ) single points of a neutral and its cation, with the neutral's Hartree–Fock orbitals and G0W0 levels, in PySCF (21 atoms): 517 s on 16 vCPUs (Intel Xeon)."]}